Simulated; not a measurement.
{"formula": "Mg4RuPtGe2", "space_group": "P-6m2", "property": "Mössbauer parameters", "of": {"nucleus": "99Ru"}, "method": {"name": "r²SCAN", "program": "dft", "known_error": "In our tests its isomer shifts missed 11 measured ones by 0.06 mm/s on average, of a range of 1.9."}, "notes": ["The parameters are for atoms at rest. Velocities are for the γ ray of 89.4 keV. The coupling is eQVzz, for the excited level's tabulated quadrupole moment Q of +231 mb (Stone, IAEA, INDC(NDS)-0833, 2021).", "The isomer shift is against Ru metal, from the density at the nucleus by a straight line that is fitted to the measured shifts of 11 sites. Four of those are complex ions, which we calculated in salts of our own choice. We haven't compared this nucleus's calculated couplings with measured ones.", "Spin–orbit coupling is left out, which can move the gradients at and beside Pt. In our tests it moved some heavy elements' by next to nothing, and Bi's in Bi₂Se₃ by over half."], "values": {"sites": {"Ru": {"isomer_shift_mm_per_s": -0.33, "quadrupole_coupling_mm_per_s": -0.63, "Vzz_1e21_V_per_m2": -8.15, "asymmetry": 0, "Vzz_axis": "along c"}}}, "structure": {"cell": {"a": 4.291, "c": 8.813}, "sites": [["Mg", "2g", 0, 0, 0.3302], ["Mg", "2h", "1/3", "2/3", 0.1648], ["Ru", "1a", 0, 0, 0], ["Pt", "1d", "1/3", "2/3", 0.5], ["Ge", "1e", "2/3", "1/3", 0], ["Ge", "1f", "2/3", "1/3", 0.5]], "relaxed_in": "r²SCAN", "starting_structure": "a calculated one from the Open Quantum Materials Database"}, "ground_state": {"method": "r²SCAN", "program": "dft", "energy_above_hull_meV_per_atom": 44, "magnetic_order": "none"}, "notes_on_the_results": {"notes": ["By Löwdin's projections, Ru's d orbitals hold 7.92 electrons, and dxy + dx²−y² − (dxz + dyz)/2 − dz² is −0.24, with z along the axis of Vzz. These counts move charge from anions to cations, so they compare only between sites with like neighbours, and to about 0.03 electron. A positive imbalance makes Vzz more positive, but uneven p orbitals, which aren't counted, often outweigh it."]}, "run_times": {"this_property": ["r²SCAN single point with electric field gradients (8 atoms, 3,610 k-points): 19 s on 16 vCPUs (AMD EPYC).", "r²SCAN single point with electric field gradients (8 atoms, 1,800 k-points): 31 s on 4 vCPUs (AMD EPYC).", "r²SCAN single point (8 atoms, 864 k-points): 24 s on 4 vCPUs (AMD EPYC).", "Together these used 8.7 vCPU-minutes."]}}